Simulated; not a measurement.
{"formula": "Sr2InAlS5", "space_group": "Cmc2_1", "property": "Seebeck coefficient against doping and temperature", "of": {"carriers": "electrons"}, "method": {"name": "Boltzmann equation at a constant relaxation time, on r²SCAN's bands with spin–orbit coupling", "program": "The DFT code and BoltzTraP2 26.3.1", "known_error": "In our only tests with gaps over 1 eV in r²SCAN, on three oxides and TiCoSb, whose gaps reach 2.2 eV, it fell short of all 14 measured coefficients, typically by a third. Our checks add no k-points between the lines that a note describes, so a value can occasionally be off by several times what they show, above all where many bands cross near an edge, as in a supercell."}, "notes": ["Each mass is that of one parabolic band with as many electrons and the same conductivity or Seebeck coefficient.", "The values without an axis are for grains of all orientations side by side.", "While one sign of carrier conducts, the coefficient depends on how the relaxation time changes with energy, and not on its length. The second set of values has scattering in proportion to the density of states, which in doped crystals missed measurements by more, nearly always falling short, and sometimes had the wrong sign.", "Doping only moves the Fermi level in the static crystal's bands, which is crude at 10²¹ per cm³. Phonon drag and polarons are left out, and whether the crystal can be so doped or so heated isn't calculated.", "The remaining notes are on the crystal's structure and ground state.", "The gap in r²SCAN is typically 20 to 30% too narrow, by our tests."], "values": {"net_doping_per_cm3": [1e+18, 1e+19, 1e+20, 1e+21], "seebeck_coefficient_microvolt_per_K": {"300 K": [-390, -205, -107, -54], "600 K": [-553, -361, -206, -98], "900 K": [-656, -459, -276, -127]}, "seebeck_coefficient_with_scattering_by_density_of_states_microvolt_per_K": {"300 K": [-328, -142, 8, -11], "600 K": [-433, -238, -65, -15], "900 K": [-514, -318, -133, -33]}, "seebeck_coefficient_by_axis_microvolt_per_K": {"a": {"300 K": [-392, -207, -103, -70], "600 K": [-558, -366, -213, -118], "900 K": [-670, -473, -292, -145]}, "b": {"300 K": [-386, -201, -100, -27], "600 K": [-534, -341, -182, -64], "900 K": [-624, -428, -244, -95]}, "c": {"300 K": [-388, -205, -128, null], "600 K": [-565, -373, -217, null], "900 K": [-654, -457, -271, -101]}}, "conductivity_over_relaxation_time_1e18_per_ohm_m_s": {"300 K": [0.066, 0.64, 4.8, 27], "600 K": [0.047, 0.45, 3.8, 25], "900 K": [0.034, 0.33, 3.1, 23]}, "conductivity_over_relaxation_time_by_axis_1e18_per_ohm_m_s": {"a": {"300 K": [0.1, 0.99, 7.5, 42], "600 K": [0.072, 0.71, 6.0, 43], "900 K": [0.055, 0.54, 5.1, 42]}, "b": {"300 K": [0.056, 0.54, 3.8, 16], "600 K": [0.036, 0.35, 2.8, 14], "900 K": [0.023, 0.23, 2.1, 12]}, "c": {"300 K": [0.041, 0.4, 3.1, null], "600 K": [0.031, 0.3, 2.7, null], "900 K": [0.023, 0.23, 2.1, 15]}}, "fermi_level_above_the_conduction_band_bottom_eV": {"300 K": [-0.05, 0.02, 0.13, 0.29], "600 K": [-0.18, -0.06, 0.08, 0.27], "900 K": [-0.36, -0.18, 0.01, 0.24]}, "conductivity_mass_in_electron_masses": {"300 K": [0.43, 0.44, 0.58, 1.1], "600 K": [0.61, 0.62, 0.73, 1.1], "900 K": [0.84, 0.85, 0.91, 1.2]}, "seebeck_mass_in_electron_masses": {"300 K": [0.45, 0.47, 0.84, 1.8], "600 K": [0.79, 0.83, 1.1, 1.8], "900 K": [1.2, 1.2, 1.3, 1.6]}, "highest_power_factor_over_relaxation_time_1e10_W_per_m_K2_s": {"300 K": 8.6, "600 K": 25, "900 K": 38}, "doping_at_that_power_factor_per_cm3": {"300 K": 4e+20, "600 K": 7e+20, "900 K": 7e+20}, "seebeck_coefficient_at_that_power_factor_microvolt_per_K": {"300 K": -83, "600 K": -117, "900 K": -151}, "with_a_coefficient_of_at_least_100_microvolt_per_K": {"highest_power_factor_over_relaxation_time_1e10_W_per_m_K2_s": {"300 K": 7.4}, "doping_at_that_power_factor_per_cm3": {"300 K": 2e+20}, "seebeck_coefficient_at_that_power_factor_microvolt_per_K": {"300 K": -100}}, "gap_of_these_bands_eV": 2.47}, "structure": {"cell": {"a": 3.877, "b": 17.774, "c": 12.196}, "sites": [["Sr", "4a", 0, 0.1128, 0], ["Sr", "4a", 0, 0.1242, 0.3657], ["In", "4a", 0, 0.2164, 0.6502], ["Al", "4a", 0, 0.4386, 0.2406], ["S", "4a", 0, 0.0476, 0.6396], ["S", "4a", 0, 0.2865, 0.0078], ["S", "4a", 0, 0.3161, 0.2968], ["S", "4a", 0, 0.3557, 0.6791], ["S", "4a", 0, 0.4984, 0.3992]], "relaxed_in": "r²SCAN", "starting_structure": "a calculated one from the Alexandria database"}, "ground_state": {"method": "r²SCAN", "program": "dft", "energy_above_hull_meV_per_atom": 23, "magnetic_order": "none"}, "notes_on_the_results": {"notes": ["The bands have a gap of 2.47 eV, against a gap of 2.48 eV without spin–orbit coupling.", "The sums count the calculated bands' states within 1.2 eV of the band edges, with BoltzTraP2's limit on the Fermi function's argument (fd._FD_XMAX) set to 60. For the second set, our script finds the mean squared velocity at each energy in bins of 0.005 meV, on up to eight randomly shifted k-meshes.", "BoltzTraP2 interpolated the bands from 371 k-points that symmetry leaves distinct, and misses further points near the edges by about 1 meV. The crystal's lattice planes lie up to 12.2 Å apart, so each k-point near a band edge was put on a line of 12 across the zone, at right angles to those planes. As a check, the sums were repeated with lines of half as many, and with a Fourier series that is smoother from one line to the next, each time with other random shifts. That changes the given tables of Seebeck coefficients and conductivities by 5% or less, with a coefficient's size taken as at least 86 μV/K and at most 500. Any that it changes by over 5%, or doesn't give, is null, as is an axis's coefficient wherever its conductivity is. So is any mass or power factor that rests on one, or itself changes by over 10%, or whose best doping isn't settled.", "The highest power factor is sought among the dopings of 10¹⁷ to 10²¹ per cm³ that give the coefficient the carriers' own sign, and leave the Fermi level within 0.5 eV of the gap. At 300 K its coefficient is under 100 μV/K in size, so the carriers' own conduction of heat would leave a poor thermoelectric."]}, "run_times": {"this_property": ["r²SCAN+SOC single point with band energies, 3 runs (18 atoms, 24 k-points): from 17 s (bands at 28 k-points) to 58 s (bands at 114 k-points) on 16 vCPUs (AMD EPYC), summing to 1.7 min.", "r²SCAN+SOC single point with band energies (18 atoms, 24 k-points, bands at 230 k-points): 17 min on 16 vCPUs (Intel Xeon).", "BoltzTraP2, band interpolation and Boltzmann transport, 3 runs (18 atoms, 34 bands): from 29 s (371 irreducible k-points) to 40 s (248 irreducible k-points) on 4 vCPUs (AMD EPYC), summing to 1.8 min.", "Together these used 5.1 vCPU-hours."]}}